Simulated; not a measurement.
{"formula": "SrCaP2", "space_group": "P-62m", "property": "second-order optical susceptibility", "method": {"name": "r²SCAN perturbation theory to third order, for the electrons at low frequency with the ions held, on the structure from r²SCAN+rVV10", "program": "The DFT code, with our own scripts for the figures over directions", "known_error": "In our tests on CdTe, ZnGeP₂, GaAs and ZnO, whose gaps in r²SCAN are under 1.5 eV, the largest entries were 1.2, 1.2, 1.35 and 3.2 times those measured with infrared light (ZnO's by Zu et al., arXiv:2304.14532), and a smaller entry was far rougher."}, "notes": ["The response has local fields but no excitons, and keeps r²SCAN's own gap, which is about 0.7 eV on its k-mesh, though a mesh can miss the band edges.", "d is half of χ⁽²⁾, in Voigt's notation with x along a and z along c. Symmetry, and Kleinman's at low frequency, gives the entries that aren't listed, and all change sign in the inverted crystal.", "A powder's d is Kurtz and Perry's root mean square over orientations, which ignores phase matching. The largest d is a size, without its sign.", "Miller's ratio is the powder's d over the cube of the mean linear susceptibility."], "caution": "The crystal's structure or ground state is in some doubt; see the notes after the results.", "structure": {"cell": {"a": 7.794, "c": 5.924}, "sites": [["Sr", "3f", 0.3618, 0, 0], ["Ca", "3g", 0.6927, 0, 0.5], ["P", "2e", 0, 0, 0.194], ["P", "4h", "1/3", "2/3", 0.3093]], "relaxed_in": "r²SCAN+rVV10", "starting_structure": "a calculated one, made by putting other elements into a structure from the Materials Project or the Crystallography Open Database and relaxing it with the learned potential PET-OMat"}, "values": {"powder_d_pm_per_V": 2.32, "largest_d_with_pump_and_harmonic_polarised_alike_pm_per_V": 3.36, "light_polarised_for_that_d": "along a", "d_pm_per_V": {"d11": 3.36}, "refractive_indices_for_light_polarised": {"across c": 2.439, "along c": 2.956}, "miller_ratio_pm_per_V": 0.011}, "ground_state": {"method": "r²SCAN+rVV10", "program": "dft", "energy_above_hull_meV_per_atom": 0, "magnetic_order": "none"}, "notes_on_the_results": {"notes": ["The remaining notes are on the crystal's structure and ground state.", "At its size, the gap in r²SCAN+rVV10 is typically 20 to 40% too narrow, by our tests, and can be under half the real one."]}, "run_times": {"this_property": ["r²SCAN DFPT Raman tensors and χ⁽²⁾ with their ground state (12 atoms, 36 k-points, 288-point k-mesh for the density and further k-points of its own for the field's response): 3.3 min on 16 vCPUs (AMD EPYC)."]}}